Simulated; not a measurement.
{"formula": "La8CuGa2", "space_group": "C2/m", "property": "electric field gradients and quadrupole couplings", "method": {"name": "r²SCAN", "program": "dft", "known_error": "In our tests on 74 crystals, 83 quadrupole couplings of various elements lay typically 10% from the measured ones, and within 25% four times in five, though small ones can be far off."}, "notes": ["The gradients are for atoms at rest. Vzz is the tensor's principal value of largest size. A coupling is the size of eQVzz/h, for the isotope's tabulated quadrupole moment Q (Stone, IAEA, INDC(NDS)-0833, 2021). A site's number counts its element's sites in the structure's order."], "caution": "Some of these results are doubtful; see the notes after them.", "structure": {"cell": {"a": 19.453, "b": 5.15, "c": 6.898, "beta": 105.33}, "sites": [["La", "4i", 0.0907, 0, 0.4543], ["La", "4i", 0.1581, 0, 0.9717], ["La", "4i", 0.2883, 0, 0.7067], ["La", "4i", 0.4834, 0, 0.2105], ["Cu", "2a", 0, 0, 0], ["Ga", "4i", 0.3207, 0, 0.2744]], "relaxed_in": "r²SCAN", "starting_structure": "a calculated one from the Alexandria database"}, "values": {"sites": {"La1": {"Vzz_1e21_V_per_m2": 3.24, "asymmetry": 0.46, "isotope": "139La", "quadrupole_coupling_size_MHz": 16.1, "highest_NQR_line_MHz": 3.38}, "La2": {"Vzz_1e21_V_per_m2": -11.9, "asymmetry": 0.85, "isotope": "139La", "quadrupole_coupling_size_MHz": 59.5, "highest_NQR_line_MHz": 11.7}, "La3": {"Vzz_1e21_V_per_m2": -4.62, "asymmetry": 0.54, "isotope": "139La", "quadrupole_coupling_size_MHz": 23.0, "highest_NQR_line_MHz": 4.78}, "La4": {"Vzz_1e21_V_per_m2": -8.55, "asymmetry": 1.0, "isotope": "139La", "quadrupole_coupling_size_MHz": 42.6, "highest_NQR_line_MHz": 8.15}, "Cu": {"Vzz_1e21_V_per_m2": -1.48, "asymmetry": 0.71, "Vzz_axis": "at 83° to its shortest bond (to La)", "isotope": "63Cu", "quadrupole_coupling_size_MHz": 7.88, "highest_NQR_line_MHz": 4.26}, "Ga": {"Vzz_1e21_V_per_m2": -2.61, "asymmetry": 0.74, "isotope": "69Ga", "quadrupole_coupling_size_MHz": 10.8, "highest_NQR_line_MHz": 5.88}}}, "ground_state": {"method": "r²SCAN", "program": "dft", "energy_above_hull_meV_per_atom": 18, "magnetic_order": "none"}, "notes_on_the_results": {"notes": ["By Löwdin's projections, Cu's d orbitals hold 9.67 electrons, and dxy + dx²−y² − (dxz + dyz)/2 − dz² is 0.00, with z along the axis of Vzz. These counts move charge from anions to cations, so they compare only between sites with like neighbours, and to about 0.03 electron. A positive imbalance makes Vzz more positive, but uneven p orbitals, which aren't counted, often outweigh it.", "At La1, La2, La3, La4 and Ga, a coarser mesh of k-points may change the gradient by up to a quarter, or by 0.04 × 10²¹ V/m² where it is small.", "Where the asymmetry is near 1, Vzz's sign and axis say little."]}, "run_times": {"this_property": ["r²SCAN single point with electric field gradients, 2 runs (11 atoms): 22 s (280 k-points) and 39 s (648 k-points) on 16 vCPUs (AMD EPYC).", "r²SCAN single point (11 atoms, 280 k-points): 28 s on 16 vCPUs (AMD EPYC).", "Together these used 24 vCPU-minutes."]}}